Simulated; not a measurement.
{"reaction": "TaCl4(SMe) → TaCl4 + SMe", "what": "Loss of SMe from tetrachloro(methanethiolato)tantalum as a radical, in the gas", "ligands": {"SMe": "methanethiolato"}, "about": "Each species is calculated as one uncharged molecule in vacuum, in its lowest form found, whatever its form in a real solid, liquid or vapour. Molecules are chosen to fill series, and some have never been made.", "series": ["Loss of X from TaCl4X as a radical, in the gas"], "method": {"program": "The DFT code, in Gaussian basis sets, with all electrons and scalar relativity (X2C).", "structures": "Shapes, conformers and spins were searched with the learned potential OrbMol-v2. The lowest few of each spin were then relaxed in PBE0-D3(BJ), which also gave the harmonic vibrations. That used x2c-TZVPPall on C and H, and the energies' basis on other atoms.", "energies": "Single points on those structures, each with a search for lower electronic states, in x2c-TZVPPall (quadruple zeta from K on) with added diffuse functions, and with no counterpoise correction. Open shells are unrestricted, and so is a singlet where that lowers it. Each species has the spin that is lowest in ωB97M-V, which is the main method. ωB97M(2) is a double hybrid. Its second-order term can fail badly for a partly filled d shell, above all in the first row.", "CCSD(T)": "On restricted Hartree–Fock orbitals, in x2c-TZVPPall, plus MP2's change on going to x2c-QZVPPall with added diffuse functions. Hf to Hg instead have cc-pwCVTZ-PP and cc-pwCVQZ-PP, with core potentials. The valence is correlated, with any shells just under it, and the rest is frozen. It isn't extrapolated to a complete basis.", "thermal_terms": "An ideal gas at 1 bar, of rigid rotors with PBE0-D3(BJ)'s unscaled harmonic vibrations. The entropy of modes under about 100 cm⁻¹ is damped by Grimme's formula. Only one conformer counts, so entropies and free energies of floppy molecules are rough. All the methods share these terms, and the spin–orbit shift.", "charges_and_bond_orders": "Intrinsic charges and spin populations come from the DFT code's own form of intrinsic atomic orbitals, and bond orders are Wiberg–Mayer indices in similar orbitals.", "spin_orbit_coupling": "Its shift is that of self-consistent two-component PBE0, in a triple-zeta basis with spin–orbit core potentials on heavy atoms. A light degenerate radical has its first-order lowering instead, and a free F, Cl or Br atom has its hydride's shift plus that lowering (an atom's from the DFT code's built-in PBE atom)."}, "check_against_measurements": "This reaction counts as unchecked, as the check had too few cases like it. On 30 measured transition metals' bond enthalpies (nearly all to F, Cl or methyl, and none of them to Zr or Hf), ωB97M-V is off by a mean of 18 kJ/mol (4.8%), and passes the marks that were set beforehand.", "check_of_the_search": "Of 139 random reactions that were searched again, with 2.5 times the effort and other random starts, 0 of 263 species and 2 of 32 saddles came out over 4 kJ/mol lower. The largest fall in a barrier was 41 kJ/mol (13%). The reaction enthalpies moved by a mean of 0.1 kJ/mol (0.04%). That leaves out 1 whose repeat hadn't ended.", "products_less_reactants": {"enthalpy_at_298_K_kJ_per_mol": {"ωB97M-V": 249.9, "PBE0-D3(BJ)": 262.5, "r²SCAN-D4": 267.7, "ωB97M(2)": 270.3, "CCSD(T)": 266.3}, "agreement": "The 5 values agree on its sign. They span 20 kJ/mol, or 8% of ωB97M-V's.", "its_parts_kJ_per_mol": {"ωB97M-V electronic energy": 264.1, "spin–orbit shift": -4.7, "PBE0-D3(BJ) zero-point energy": -11.4, "heating to 298 K": 1.9}, "PBE0-D3(BJ)_entropy_at_298_K_J_per_mol_K": 174, "ωB97M-V_Gibbs_energy_at_1_bar_kJ_per_mol": {"298 K": 198, "500 K": 163, "700 K": 128}, "D3(BJ)_dispersion's_part_of_PBE0's_value_kJ_per_mol": 17.2}, "the_broken_bond_in_PBE0-D3(BJ)": {"ligand": "SMe", "distances_Å": {"Ta–S": 2.342}, "bond_order": 1.17, "relaxed_force_constant_N_per_m": 223, "ligand's_intrinsic_charge_e": -0.1, "ligand's_Bader_charge_e": -0.34, "electronic_energy_to_part_the_unrelaxed_fragments_kJ_per_mol": 343, "their_relaxation_afterwards_kJ_per_mol": {"the rest": -65, "the ligand": -1}}, "ceilings_on_the_rate": {"method": "A rough ceiling, as no path was searched: the equilibrium constant, times the rate at which the two products would rejoin if every collision of hard spheres 5 Å across did so, and at most kT/h. A barrier to rejoining, a change of spin or the need to line up makes the real rate lower, perhaps by powers of ten. It's the forward rate alone, in the high-pressure limit, so a small molecule at a reactor's pressure can be far slower, and a surface far faster. The rates aren't checked against measurements, and an error of 10 kJ/mol changes one 8-fold at 300 °C. The methods share their entropies, whose error can be tenfold too, and isn't in the spread.", "200 °C": {"log10_of_the_rate_per_s": {"ωB97M-V": -8.7, "PBE0-D3(BJ)": -10.1, "r²SCAN-D4": -10.7, "ωB97M(2)": -11.0, "CCSD(T)": -10.5}, "spread_across_methods_in_powers_of_ten": 2.3, "in_ωB97M-V": {"set_by": "the products' parting", "ΔH_kJ_per_mol": 248, "log10_of_the_prefactor_of_exp(−ΔH/RT)_per_s": 18.7}}, "300 °C": {"log10_of_the_rate_per_s": {"ωB97M-V": -3.9, "PBE0-D3(BJ)": -5.1, "r²SCAN-D4": -5.6, "ωB97M(2)": -5.8, "CCSD(T)": -5.4}, "spread_across_methods_in_powers_of_ten": 1.9, "in_ωB97M-V": {"set_by": "the products' parting", "ΔH_kJ_per_mol": 247, "log10_of_the_prefactor_of_exp(−ΔH/RT)_per_s": 18.6}}, "400 °C": {"log10_of_the_rate_per_s": {"ωB97M-V": -0.6, "PBE0-D3(BJ)": -1.6, "r²SCAN-D4": -2.0, "ωB97M(2)": -2.2, "CCSD(T)": -1.9}, "spread_across_methods_in_powers_of_ten": 1.6, "in_ωB97M-V": {"set_by": "the products' parting", "ΔH_kJ_per_mol": 246, "log10_of_the_prefactor_of_exp(−ΔH/RT)_per_s": 18.5}}}, "species": [{"species": "TaCl4(SMe)", "name": "tetrachloro(methanethiolato)tantalum", "formula": "CH3Cl4STa", "spin": "singlet", "starts_relaxed": {"by the learned potential": 24, "by DFT, until clearly higher": 3}, "in_PBE0-D3(BJ)": {"bonds_to_the_centre": [{"ligand": "Cl", "count": 2, "distances_Å": {"Ta–Cl": 2.274}, "bond_order": 1.01, "relaxed_force_constant_N_per_m": 247, "ligand's_intrinsic_charge_e": -0.27}, {"ligand": "Cl", "count": 2, "distances_Å": {"Ta–Cl": 2.308}, "bond_order": 0.96, "relaxed_force_constant_N_per_m": 230, "ligand's_intrinsic_charge_e": -0.28}, {"ligand": "SMe", "count": 1, "distances_Å": {"Ta–S": 2.342}, "bond_order": 1.17, "relaxed_force_constant_N_per_m": 223, "ligand's_intrinsic_charge_e": -0.1}], "angles_degrees": {"Cl–Ta–Cl": [92, 121, 172], "Cl–Ta–S": [82, 90, 119]}, "centre's_charge_e": {"intrinsic": 1.23, "Bader": 2.5}, "dipole_moment_D": 2.14, "highest_filled_level_eV": -7.93, "orbital_gap_eV": 4.43, "zero_point_energy_kJ_per_mol": 117.4, "entropy_at_298_K_J_per_mol_K": 453, "strongest_harmonic_infrared_bands_[cm⁻¹,km/mol]": [[368, 156], [388, 84], [402, 110], [1340, 11], [1460, 28]], "atoms_Å": "Ta 0.000 0.000 0.000; Cl -1.203 1.477 1.242; Cl 1.014 0.637 -1.933; Cl -1.879 -0.739 -1.117; Cl 1.914 0.425 1.223; C 1.501 -2.613 1.746; S 0.097 -2.244 0.663; H 1.427 -3.676 1.974; H 2.439 -2.409 1.237; H 1.439 -2.033 2.662"}}, {"species": "TaCl4", "name": "tantalum tetrachloride", "formula": "Cl4Ta", "spin": "doublet", "⟨S²⟩_in_ωB97M-V": 0.752, "starts_relaxed": {"by the learned potential": 16, "by DFT, until clearly higher": 5}, "in_PBE0-D3(BJ)": {"bonds_to_the_centre": [{"ligand": "Cl", "count": 4, "distances_Å": {"Ta–Cl": 2.266}, "bond_order": 1.06, "relaxed_force_constant_N_per_m": 278, "ligand's_intrinsic_charge_e": -0.29}], "angles_degrees": {"Cl–Ta–Cl": [103, 124]}, "centre's_charge_e": {"intrinsic": 1.15, "Bader": 2.23}, "centre's_intrinsic_spin_population": 0.91, "dipole_moment_D": 0.0, "highest_filled_level_eV": -5.84, "orbital_gap_eV": 2.72, "zero_point_energy_kJ_per_mol": 12.6, "entropy_at_298_K_J_per_mol_K": 382, "strongest_harmonic_infrared_bands_[cm⁻¹,km/mol]": [[107, 7], [392, 58], [406, 204]], "atoms_Å": "Ta 0.000 0.000 0.000; Cl 0.661 -1.938 -0.971; Cl 1.082 1.975 -0.246; Cl 0.254 -0.437 2.209; Cl -1.998 0.399 -0.992"}}, {"species": "SMe", "name": "methanethiyl radical", "formula": "CH3S", "smiles": "C[S]", "spin": "doublet", "⟨S²⟩_in_ωB97M-V": 0.753}], "run_times": ["search over shapes, conformers and spins, with the learned potential OrbMol-v2, 3 runs (5 to 10 atoms): 11 to 72 s each on 4 vCPUs (AMD EPYC, Intel Xeon).", "PBE0-D3(BJ) relaxations and vibrations, in the DFT code (10 atoms): 651 s on 8 vCPUs (AMD EPYC).", "single points in four functionals, with PBE0's charges and bond orders, in the DFT code (10 atoms): 173 s on 8 vCPUs (AMD EPYC).", "PBE0-D3(BJ) relaxations and vibrations, in the DFT code, 2 runs (5 atoms): 32 to 1,761 s each on 4 vCPUs (AMD EPYC).", "single points in four functionals, with PBE0's charges and bond orders, in the DFT code, 2 runs (5 atoms): 24 to 140 s each on 4 vCPUs (AMD EPYC).", "PBE0 single points without and with spin–orbit coupling, in the DFT code, 3 runs (5 to 10 atoms): 11 to 47 s each on 4 vCPUs (AMD EPYC).", "CCSD(T) in a triple-zeta basis, and MP2 in a quadruple-zeta one, in the DFT code, 2 runs (5 to 10 atoms): 214 to 326 s each on 16 vCPUs (AMD EPYC).", "CCSD(T) in a triple-zeta basis, and MP2 in a quadruple-zeta one, in the DFT code (5 atoms): 15 s on 4 vCPUs (AMD EPYC).", "PBE0-D3(BJ) single points of the two unrelaxed fragments, in the DFT code (5 atoms): 24 s on 4 vCPUs (AMD EPYC)."]}